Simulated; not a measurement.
{"formula": "Y5Pd4Au", "space_group": "P4/mmm", "property": "optical response and colour of a metal", "method": {"name": "r²SCAN", "program": "dft", "known_error": "In our tests on 21 metals, its reflectance near 633 nm missed the measured one by 4 percentage points in the median, but by 19 to 28 in copper, TiN and AuAl₂, and in an earlier test by 38 in VN."}, "notes": ["The spectrum is that of independent particles, without local fields or spin–orbit coupling. The free electrons' damping isn't calculated, but taken as 0.1 eV. The transitions between bands are smeared by 0.1 eV, and their lifetimes, which would smooth peaks and dips, are left out.", "A reflectance is a flat surface's at normal incidence, and the colour is that of its mirror reflection in daylight. They and ε are means over polarisations. The film is free-standing and has that mean ε, and the sunlight is AM1.5G. The sphere is far smaller than the wavelength, and a value for a range is a mean over photon energy.", "The lowest plasmon is taken as the first energy at which ε₁ rises through zero with an ε₂ under 2, or under 5 if that zero is sharp. The strongest peak of energy loss can lie far higher. Over 8 eV ε₁ often grazes zero, so the plasmon can be many eV wide, and another zero could have counted. Its energy hasn't been tested against measurement."], "values": {"unscreened_plasma_energy_of_free_electrons_eV": 5.67, "least_unscreened_plasma_energy_over_polarisations_eV": 5.58, "polarisation_of_plasmon_and_onset": "none, as they are those of the mean ε", "lowest_plasmon_eV": 11.24, "interband_onset_eV": null, "reflectance_percent": {"450 nm": 30, "550 nm": 44, "633 nm": 61, "650 nm": 63}, "permittivity_at_633_nm": {"ε1": -6.1, "ε2": 6.8}, "interband_ε2": {"0.5 eV": 26, "0.75 eV": 9.8, "1 eV": 7.1, "1.25 eV": 10, "1.5 eV": 11, "2 eV": 6.1, "3 eV": 4.8, "5 eV": 10}, "plasmonic_quality_−ε1/ε2_at_633_nm": 0.89, "colour_CIELAB": {"L*": 74, "a*": 7, "b*": 19, "C*": 20}, "sunlight_absorbed_by_an_opaque_piece_percent": 38, "daylight_through_a_10_nm_film_percent": 54, "width_of_hyperbolic_range_eV": 0.0, "absorption_of_a_small_sphere_in_water_um2_per_um3": {"400 to 700 nm": 34, "700 to 1350 nm": 7.5}, "mean_interband_ε2_from_800_to_2500_nm": 11}, "structure": {"cell": {"a": 3.512, "c": 17.62}, "sites": [["Y", "1a", 0, 0, 0], ["Y", "2g", 0, 0, 0.1981], ["Y", "2g", 0, 0, 0.3962], ["Pd", "2h", 0.5, 0.5, 0.0989], ["Pd", "2h", 0.5, 0.5, 0.2971], ["Au", "1d", 0.5, 0.5, 0.5]], "relaxed_in": "r²SCAN", "starting_structure": "a calculated one from the Alexandria database"}, "ground_state": {"method": "r²SCAN", "program": "dft", "energy_above_hull_meV_per_atom": 39, "magnetic_order": "none"}, "notes_on_the_results": {"notes": ["The free electrons' plasma energy is 5.67 eV (5.7 across c and 5.6 along c). The mean ε₁ first rises through zero at 2.66 eV, but with an ε₂ of 5.4 that is too damped to count as a plasmon. The lowest zero that is sharp, or has little loss, is the plasmon at 11.24 eV.", "Up to 8 eV, the mean ε₂ of the transitions between bands has local peaks of 11 at 1.5 eV and 11 at 4.6 eV. It is already over 1 at 0.3 eV, the lowest energy that is looked at, so no onset is given. A clear window, in which it stays under 1 just above the plasmon, is looked for only where the plasmon lies under 5 eV.", "At 633 nm, depending on the polarisation, it reflects 62% across c and 58% along c, a contrast of 4 points.", "Between 0.5 and 5 eV, a small sphere of it in water absorbs with its most prominent peak at 2.52 eV, where its cross-section for each volume is 39 μm² per μm³ and ε is −0.89 + 5.4i for the polarisation that absorbs most. The sphere's plasmon needs ε₁ near −3.5 and a small ε₂.", "From 5.71 eV to 5.90 eV, ε₁ is negative for one polarisation and positive for another, and that is the widest of several such stretches. But to count as hyperbolic it has to be larger in size than ε₂ in both, and no such range is 0.05 eV wide. Within that stretch it comes nearest at 5.84 eV, where ε is −0.36 + 9.0i across c and 0.42 + 9.1i along c."]}, "run_times": {"this_property": ["r²SCAN single point with independent-particle optics (10 atoms, 288 k-points, 185 bands, k·p interpolation between the k-points): 3.7 min on 4 vCPUs (Intel Xeon)."]}}